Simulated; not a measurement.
{"formula": "Cs2Al2Sb2O7", "space_group": "P-3m1", "property": "refractive index and optical absorption", "method": {"name": "r²SCAN by independent particles, moved to HSE06's gap, without excitons, local fields, phonons or spin–orbit coupling", "program": "dft", "known_error": "In our tests on 54 crystals with direct gaps over 1.2 eV, it missed the refractive index measured below the gap by 3% on average, while Abbe numbers were about a quarter too high, and absorption near the edge was often only half the measured."}, "notes": ["If p, d or f levels of Sb form a band edge, spin–orbit coupling mixes them, which can shrink the spread between polarisations.", "The remaining notes are on the crystal's structure and ground state.", "The gap in r²SCAN is typically 20 to 30% too narrow, by our tests."], "values": {"refractive_index_at_long_wavelengths": 1.77, "electronic_permittivity": 3.13, "refractive_index_at_589_nm": 1.81, "refractive_index_at_589_nm_by_polarisation": {"across c": 1.83, "along c": 1.76}, "birefringence_at_long_wavelengths": 0.058, "birefringence_at_589_nm": 0.069, "abbe_number": 28, "onset_of_direct_absorption_at_1_per_μm_eV": 4.82, "onset_above_band_gap_eV": 0.1, "onset_of_direct_absorption_at_10_per_μm_eV": 4.92, "direct_absorption_at_589_nm_per_μm": 0, "efficiency_of_an_ideal_solar_cell_0.5_μm_thick_by_direct_absorption_percent": 0.0}, "structure": {"cell": {"a": 5.726, "c": 8.96}, "sites": [["Cs", "2d", "1/3", "2/3", 0.4024], ["Al", "2c", 0, 0, 0.1906], ["Sb", "2d", "1/3", "2/3", 0.8546], ["O", "1a", 0, 0, 0], ["O", "6i", 0.1671, 0.8329, 0.7372]], "relaxed_in": "r²SCAN", "starting_structure": "a calculated one from the Materials Project"}, "ground_state": {"method": "r²SCAN", "program": "dft", "energy_above_hull_meV_per_atom": 0, "magnetic_order": "none"}, "notes_on_the_results": {"notes": ["Every transition is moved up by 0.73 eV, which makes the least direct gap 4.82 eV, as in HSE06. The band gap in HSE06 is 4.72 eV, and without phonons nothing is absorbed between the two.", "The transition across r²SCAN's least direct gap, at K, is allowed: its Kane energy 2|p|²/m is 2.35 eV, as a mean over polarisations (3.5 across c and 0.00 along c). That is summed over the 2 transitions within about 0.03 eV of the lowest.", "Some polarisation reaches 1 per μm at 4.82 eV, and at 5.20 eV all of them do, a spread of 0.39 eV. By axis, it is first reached at 4.82 eV across c and 5.20 eV along c.", "Up to 12 eV, the mean ε₂, smoothed, has peaks of 3.7 at 5.5 eV, 2.9 at 7.9 eV, 3.0 at 8.8 eV and 2.4 at 10.4 eV.", "The onsets share the error of HSE06's gap. In our tests on crystals other than halides to which it gave 4 to 6 eV, HSE06 missed 14 measured band gaps by 0.4 eV on average, nearly always too narrow, and 28 edges of absorption by as much, either way."]}, "run_times": {"this_property": ["HSE06 single point with band energies (13 atoms, 36 k-points, bands at 5 k-points): 17 s on 16 vCPUs (AMD EPYC).", "r²SCAN single point with independent-particle optics, 2 runs (13 atoms, 100 k-points): 28 s (1 k-point for the optics, 27 empty bands) and 12 min (50 empty bands) on 4 vCPUs (Intel Xeon).", "Together these used 55 vCPU-minutes."]}}